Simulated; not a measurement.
{"material": "perovskite CaTiO₃ with 1 K for Ca and 1 Ta for Ti in 8 formula units, with its cations in a quasi-random order, stress-free", "wanted": "its permittivity, soft modes and gap, as a capacitor's dielectric", "series": ["perovskite ATiO₃ with 1 K for A and 1 Ta for Ti in 8 formula units, with its cations in a quasi-random order, stress-free: A changes", "perovskite CaTiO₃ with n times 1 K for Ca and 1 Ta for Ti, with its cations in a quasi-random order, stress-free: the share changes", "perovskite CaTiO₃ with 1 M for Ca and 1 Ta for Ti in 8 formula units, with its cations in a quasi-random order, stress-free: M changes", "perovskite CaTiO₃ with 1 K for Ca and 1 M for Ti in 8 formula units, with its cations in a quasi-random order, stress-free: M changes", "perovskite CaTiO₃ with 1 K for Ca in 8 formula units, made neutral, with its cations in a quasi-random order, stress-free: what makes it neutral changes"], "method": "Plane-wave PAW DFT in VASP 6.6.1 (a patched build, r10), at 0 K and without spin, in a neutral periodic cell, Ca₇KTi₇TaO₂₄. It has a cutoff of 600 eV, mostly the GW potentials, a correction for Pulay stress, and 8 k-points, moved a quarter of a step off Γ. Its cations' order is the one in that cell whose pair correlations are nearest to a random alloy's. The learned potential PET-MAD searched for distortions from 34 shaken starts, and PBEsol relaxed its lowest 3 minima and went on from the lowest. Each functional relaxed the atoms and the lattice itself, and went on downhill wherever a vibration at Γ was unstable, alone or with a strain, whose stiffness was taken from the learned potential. So only distortions with this cell's period were tried. Force constants are by central differences: along all 117 directions in PBEsol, and along the soft and polar ones (20 in r²SCAN+rVV10 and 25 in the LDA) in the others, with PBEsol's between the rest. Optical permittivities and Born charges are by perturbation theory, which VASP doesn't have for meta-GGAs. So each permittivity that is labelled r²SCAN+rVV10 has that functional's structure and forces, but PBEsol's optical part and Born charges on that structure. For fields of 1 MV/cm, the atoms are relaxed at fixed strain under the field's forces on their zero-field Born charges, with the symmetry that the field leaves. Gaps are on a finer mesh through Γ. A hybrid's is for the r²SCAN+rVV10 structure, as PBEsol's gap there plus the hybrid's change from it on a coarse mesh. The dielectric-dependent hybrid is PBE0 with its share of exact exchange set to 1 over PBEsol's mean optical permittivity there.", "definitions": "Permittivities are relative and at fixed strain, for one domain with classical ions at 0 K, and have no part from moving walls, hopping defects or carriers. a, b and c are the conventional axes of the ideal perovskite structure, as this cell deforms them. Where it shears them, values along a, b and c are along the three perpendicular directions that lie nearest to them. A mean is a third of the trace. A numerical range is for every force constant being 0.1 eV/Å² stiffer or softer, and a permittivity is given as over a value where a direction that carries a dipole is too flat to resolve. The permittivity between two fields is the change in electric displacement over the change in field, each applied to the relaxed cell. An axis's soft mode is the lowest transverse vibration that gives at least a tenth of the ions' permittivity along it, or else the one that gives most. Where several give about a tenth, a slight change in the forces can change which that is. A negative frequency is an imaginary one. A polar distortion is one that allows a polarisation which the ions on their ideal sites wouldn't, and may be only a dopant's off-centring. Shifts are from the nearest ideal sites, less the anions' mean shift. Their polarisation has no part from the electrons, and includes that of the atoms that move around a dopant or vacancy, which isn't ferroelectricity. Space groups hold within 0.012 Å, and coordinations are Hoppe's effective ones. A cell's framework is the bonds of the cations on Ti's sites, up to 1.3 times each one's mean length. The cell counts as its phase while it keeps most of the ideal framework's bonds, gains few others, and keeps roughly its shape, so it may be tilted, distorted, or rebuilt around a dopant.", "known_errors": ["Against measurements, where the first method is judged by marks that were set beforehand. In these checks alone, a cell with any polar distortion counts as having a 1/ε of 0, since none of the measured crystals is ferroelectric.", "1/ε of titanates and KTaO₃ at room temperature, in r²SCAN+rVV10, PBEsol and the LDA: 5 values are off by a mean 46%, 61% and 32%, or with signs −43%, −61% and −12% (mark 20%). That misses. Scored again afterwards, with each polar cell's own permittivity: 5 values are off by a mean 36%, 42% and 32%, or with signs −33%, −41% and −12%.", "1/ε of rutile, titanates and BaZrO₃ under 50 K, in r²SCAN+rVV10, PBEsol and the LDA: 6 values are off by a mean 32%, 49% and 31%, or with signs −27%, −49% and −2.7% (mark 20%). That misses.", "1/ε between undoped oxides or their axes, in r²SCAN+rVV10, PBEsol and the LDA: 20 changes are off by 23%, 24% and 26% of their mean size (mark 50%); the sign is right in 20, 20 and 20 of 20 (mark 80%). That passes. Scored again afterwards, with each polar cell's own permittivity: 20 changes are off by 24%, 26% and 26% of their mean size; the sign is right in 20, 19 and 20 of 20.", "1/ε with doping or alloying, in rutile, perovskites and MgO, where Al in rutile has only a sign, in r²SCAN+rVV10, PBEsol and the LDA: 7 changes are off by 132%, 122% and 136% of their mean size (mark 50%); the sign is right in 8, 5 and 7 of 10 (mark 80%). That misses. Scored again afterwards, with each polar cell's own permittivity: 7 changes are off by 62%, 72% and 63% of their mean size; the sign is right in 8, 6 and 7 of 10.", "Whether a crystal, alloy or strained film is ferroelectric when cold, in r²SCAN+rVV10, PBEsol and the LDA: it's right in 17, 15 and 17 of 19 (mark 80%). That passes.", "SrTiO₃'s permittivity between ±1 MV/cm at room temperature, from a fit that is probably extrapolated, and which of two directions in rutile a field lowers more, in r²SCAN+rVV10, PBEsol and the LDA: 1 value is off by 39%, 54% and 17%, or with signs 39%, 54% and 17% (mark 30%); the sign is right in 1, 1 and 1 of 1 (mark 100%). That misses.", "Undoped oxides' soft modes at room temperature, in r²SCAN+rVV10, PBEsol and the LDA: 11 values are off by a mean 17%, 27% and 15%, or with signs −14%, −27% and −9% (mark 15%). That misses.", "Undoped oxides' lattice constants at room temperature, in r²SCAN+rVV10, PBEsol and the LDA: 12 values are off by a mean 0.2%, 0.3% and 1.2%, or with signs −0.2%, −0.3% and −1.2% (mark 0.5%). That passes.", "Undoped oxides' optical permittivity, which for the first method is PBEsol's on its structure, in r²SCAN+rVV10, PBEsol and the LDA: 7 values are off by a mean 15%, 16% and 15%, or with signs 15%, 16% and 15% (mark 10%). That misses.", "Undoped oxides' gaps, mostly optical ones, in HSE06, the dielectric-dependent hybrid, r²SCAN+rVV10, PBEsol and the LDA: 18 values are off by a mean 8%, 6%, 29%, 42% and 40%, or with signs −2.6%, 3.0%, −29%, −42% and −40% (mark 10%); 11 changes are off by 38%, 20%, 38%, 48% and 43% of their mean size (mark 50%); the sign is right in 10, 11, 10, 9 and 10 of 11 (mark 80%). That passes.", "Undoped CaTiO₃'s permittivity in r²SCAN+rVV10 is about 290 to 590 along its axes, against a measured 170 at room temperature (quoted by Železný and others).", "A ferroelectric cell's permittivity is that of one frozen domain. So a dopant or strain that makes it more polar can lower it here, and yet raise it at room temperature, by bringing the Curie point nearer. No such permittivity has a check against measurements.", "A finer k-mesh moved a soft mode's force constant by up to 0.1 eV/Å² in rutile, anatase and SrTiO₃, which is about 3% of a permittivity of 100, and 30% of one of 1,000. Equivalent axes can differ by as much. Four cases were repeated whole on finer meshes, which moved their gaps by under 1%.", "In the first 63 repeats in Quantum ESPRESSO, with other potentials, PBEsol's 1/ε differed by a median 3%. Soft crystals differed more: KTaO₃'s permittivity was about 330 here and 2,500 there, and BaO's 109 and 75.", "A doped cell is one arrangement, and not an average over them. So the arrangement, and the cell's shape, can decide the sign of a change, and of a trend with the share.", "The learned potential slightly favours polar forms. Of the first 135 cells that were searched again from another seed, two ended lower, by 1 and 4 meV per formula unit. "], "doubts": ["Some of these results are doubtful; see the notes after them."], "static_permittivity_along_a_b_c": {"r²SCAN+rVV10": [236, 202, 91.4], "PBEsol": [177, 237, 87.0], "LDA": [383, 160, 105]}, "mean_static_permittivity": {"r²SCAN+rVV10": 177, "PBEsol": 167}, "principal_static_permittivities": {"r²SCAN+rVV10": [89.3, 202, 239], "PBEsol": [83.8, 180, 237], "LDA": [103, 160, 386]}, "optical_permittivity_along_a_b_c": {"PBEsol on the r²SCAN+rVV10 structure": [6.0, 6.1, 6.02], "PBEsol": [5.96, 6.07, 5.98], "LDA": [6.1, 6.17, 6.15]}, "along b (the most polarisable axis in PBEsol)": {"static_permittivity's_numerical_range": {"r²SCAN+rVV10": [185, 224], "PBEsol": [211, 272], "LDA": [150, 173]}, "permittivity_between_fields_of_±1_MV_per_cm": {"r²SCAN+rVV10": 165, "PBEsol": 176, "LDA": 140}, "polarisation_gained_in_each_field_uC_per_cm2": {"r²SCAN+rVV10": [11.26, 17.82], "PBEsol": [11.66, 19.27], "LDA": [10.93, 13.61]}, "energy_stored_in_each_field_J_per_cm3": {"r²SCAN+rVV10": [4.74, 6.62], "PBEsol": [4.77, 7.08], "LDA": [4.89, 5.93]}}, "soft_mode_along_a_b_c_per_cm": {"r²SCAN+rVV10": [73, 73, 195], "PBEsol": [84, 68, 192], "LDA": [48, 95, 125]}, "its_share_of_the_ions'_permittivity": {"r²SCAN+rVV10": [0.46, 0.13, 0.11], "PBEsol": [0.14, 0.51, 0.11], "LDA": [0.71, 0.14, 0.1]}, "the_cell's_lowest_and_highest_optical_vibration_per_cm": {"PBEsol": [68, 839]}, "gap_eV": {"r²SCAN+rVV10": 2.72, "PBEsol": 2.37, "LDA": 2.33, "HSE06": 3.88, "dielectric-dependent hybrid": 3.85}, "dielectric-dependent_hybrid's_share_of_exact_exchange": 0.166, "space_group": {"r²SCAN+rVV10": "P1, with a polar distortion", "PBEsol": "P1, with a polar distortion", "LDA": "P1, with a polar distortion"}, "a_b_c_A": {"r²SCAN+rVV10": [3.831, 3.83, 3.843], "PBEsol": [3.829, 3.824, 3.842], "LDA": [3.791, 3.786, 3.8]}, "angles_deg": {"r²SCAN+rVV10": [90.0, 90.7, 90.0], "PBEsol": [90.0, 90.9, 90.0], "LDA": [90.0, 90.9, 90.0]}, "volume_per_formula_unit_A3": {"r²SCAN+rVV10": 56.4, "PBEsol": 56.25, "LDA": 54.54}, "mean_polar_shift_of_Ti_along_a_b_c_A": {"r²SCAN+rVV10": [-0.032, 0.016, 0.067], "PBEsol": [-0.042, 0.02, 0.073], "LDA": [-0.005, 0.007, 0.048]}, "polarisation_of_the_ions'_shifts_by_formal_charges_uC_per_cm2": {"r²SCAN+rVV10": 11.6, "PBEsol": 13.1}, "mean_angle_at_the_anions_that_join_octahedra_deg": {"r²SCAN+rVV10": 156.4, "PBEsol": 155.7, "LDA": 155.0}, "what_explains_them_in_r²SCAN+rVV10": {"by_element": {"Ca": {"mean_bond_A": 2.49, "shortest_bond_A": 2.336, "coordination": 8.0, "largest_shift_A": 0.3, "mean_PBEsol_born_charge_along_a_b_c_e": [2.43, 2.44, 2.5]}, "K": {"mean_bond_A": 2.692, "shortest_bond_A": 2.492, "coordination": 9.7, "largest_shift_A": 0.05, "mean_PBEsol_born_charge_along_a_b_c_e": [1.21, 1.15, 1.09]}, "Ti": {"mean_bond_A": 1.95, "shortest_bond_A": 1.849, "coordination": 5.9, "largest_shift_A": 0.11, "mean_PBEsol_born_charge_along_a_b_c_e": [6.76, 6.97, 6.79]}, "Ta": {"mean_bond_A": 1.975, "shortest_bond_A": 1.955, "coordination": 6.0, "largest_shift_A": 0.05, "mean_PBEsol_born_charge_along_a_b_c_e": [7.59, 7.71, 7.73]}, "O": {"largest_shift_A": 0.49, "mean_PBEsol_born_charge_along_a_b_c_e": [-3.05, -3.12, -3.08]}}, "framework's_bonds": {"ideal": 48, "lost": 0, "new": 0}, "valence_edge": {"over_the_mean_potential_at_the_oxygen_cores_eV": 122.07, "elements'_shares": {"O": 0.96}}, "conduction_edge": {"over_the_mean_potential_at_the_oxygen_cores_eV": 124.79, "elements'_shares": {"Ti": 0.92}}}, "changes": {"from": "perovskite CaTiO₃, stress-free", "1000 over the mean static permittivity": {"r²SCAN+rVV10": 3.7, "PBEsol": 5.8, "LDA": -0.6, "methods_agree_on_the_sign": "no", "note": "In PBEsol this change is only an estimate, since a direction in the cell that it's compared with is too flat to resolve. With a force constant of 0.02 eV/Å² there, 1000 over that cell's permittivity is 0.2, but it could be from 0 to 0.9."}, "the permittivity between fields of ±1 MV/cm along the most polarisable axis": {"r²SCAN+rVV10": -26.0, "PBEsol": -32.0, "LDA": -9.0, "methods_agree_on_the_sign": "yes"}, "the gap, in eV": {"r²SCAN+rVV10": -0.12, "PBEsol": -0.06, "LDA": -0.09, "HSE06": -0.09, "dielectric-dependent hybrid": -0.01, "methods_agree_on_the_sign": "too close to tell"}}, "r²SCAN+rVV10_structure": {"cell_A": [[7.663, -0.002, -0.047], [-0.002, 7.661, 0.0], [-0.047, 0.0, 7.687]], "fractional_positions": {"Ca": "0.0172 0.0075 0.9773; 0.9717 0.4958 0.0094; 0.9774 0.4965 0.5281; 0.5149 0.0044 0.9815; 0.5272 0.0040 0.4924; 0.4875 0.4946 0.0235; 0.4850 0.4948 0.5222", "K": "0.0047 0.0048 0.4938", "Ti": "0.2423 0.2535 0.2570; 0.2529 0.2541 0.7584; 0.2491 0.7541 0.7516; 0.7466 0.2515 0.2545; 0.7461 0.2502 0.7537; 0.7509 0.7489 0.2574; 0.7437 0.7484 0.7576", "Ta": "0.2478 0.7515 0.2517", "O": "0.2902 0.2131 0.9979; 0.0023 0.2151 0.2030; 0.2942 0.0003 0.2900; 0.2189 0.2977 0.4952; 0.0018 0.2816 0.7838; 0.2258 0.9968 0.7340; 0.2980 0.7855 0.9993; 0.0001 0.7893 0.1970; 0.2176 0.4998 0.1941; 0.2119 0.7003 0.4979; 0.0028 0.7154 0.7885; 0.2972 0.4986 0.7812; 0.7109 0.2812 0.9972; 0.5006 0.2975 0.2793; 0.7021 0.9994 0.2296; 0.7725 0.2356 0.4977; 0.5008 0.2153 0.7095; 0.7728 0.9993 0.7870; 0.7048 0.7171 0.9973; 0.5006 0.7004 0.2865; 0.8039 0.5009 0.2658; 0.7788 0.7646 0.4962; 0.5009 0.7814 0.7028; 0.7256 0.4991 0.7196"}}, "notes_on_the_results": {"doubts": ["In r²SCAN+rVV10, PBEsol and the LDA the cell is polar, so its permittivity may be a frozen ferroelectric's, and far from that at room temperature."]}, "run_times": ["a search with the learned potential PET-MAD, 3 runs (20 to 40 atoms): 93 to 300 s each on 16 vCPUs (AMD EPYC).", "PBEsol relaxation in VASP, 4 runs (40 atoms): 187 to 385 s each on 32 vCPUs (AMD EPYC, Intel Xeon).", "PBEsol forces on displaced atoms in VASP, 13 runs (40 atoms): 1,254 to 2,190 s each on 32 vCPUs (AMD EPYC, Intel Xeon).", "r²SCAN+rVV10 relaxation in VASP (40 atoms): 852 s on 32 vCPUs (AMD EPYC).", "PBEsol permittivity and Born charges by perturbation theory in VASP, 2 runs (40 atoms): 1,151 to 1,620 s each on 32 vCPUs (AMD EPYC, Intel Xeon).", "r²SCAN+rVV10 forces on displaced atoms in VASP, 8 runs (40 atoms): 593 to 1,571 s each on 32 vCPUs (AMD EPYC, Intel Xeon).", "r²SCAN+rVV10 relaxation under constant forces in VASP, 4 runs (40 atoms): 1,199 to 1,517 s each on 32 vCPUs (AMD EPYC, Intel Xeon).", "r²SCAN+rVV10 levels on a fine mesh in VASP (40 atoms): 945 s on 32 vCPUs (AMD EPYC).", "PBEsol relaxation under constant forces in VASP, 2 runs (40 atoms): 633 to 646 s each on 32 vCPUs (AMD EPYC).", "PBEsol levels on a fine mesh in VASP, 2 runs (40 atoms): 439 to 607 s each on 32 vCPUs (AMD EPYC).", "LDA relaxation in VASP (40 atoms): 1,172 s on 32 vCPUs (AMD EPYC).", "LDA forces on displaced atoms in VASP, 4 runs (40 atoms): 680 to 1,141 s each on 32 vCPUs (AMD EPYC, Intel Xeon).", "LDA permittivity and Born charges by perturbation theory in VASP (40 atoms): 1,735 s on 32 vCPUs (AMD EPYC).", "LDA relaxation under constant forces in VASP, 2 runs (40 atoms): 669 to 766 s each on 32 vCPUs (AMD EPYC).", "LDA levels on a fine mesh in VASP (40 atoms): 617 s on 32 vCPUs (AMD EPYC).", "HSE06 single point in VASP, 3 runs (20 to 40 atoms): 420 to 1,754 s each on 32 vCPUs (AMD EPYC).", "dielectric-dependent hybrid single point in VASP (40 atoms): 1,038 s on 32 vCPUs (Intel Xeon).", "PBEsol relaxation in VASP, 4 runs (20 atoms): 103 to 516 s each on 16 vCPUs (AMD EPYC, Intel Xeon).", "PBEsol forces on displaced atoms in VASP, 3 runs (20 atoms): 520 to 636 s each on 16 vCPUs (AMD EPYC).", "r²SCAN+rVV10 relaxation in VASP, 2 runs (20 atoms): 527 to 630 s each on 16 vCPUs (AMD EPYC, Intel Xeon).", "PBEsol permittivity and Born charges by perturbation theory in VASP, 2 runs (20 atoms): 509 to 872 s each on 16 vCPUs (AMD EPYC).", "r²SCAN+rVV10 forces on displaced atoms in VASP, 5 runs (20 atoms): 498 to 1,066 s each on 16 vCPUs (AMD EPYC, Intel Xeon).", "LDA relaxation in VASP, 2 runs (20 atoms): 141 to 279 s each on 16 vCPUs (AMD EPYC).", "LDA forces on displaced atoms in VASP, 4 runs (20 atoms): 144 to 623 s each on 16 vCPUs (AMD EPYC).", "PBEsol levels on a fine mesh in VASP, 2 runs (20 atoms): 107 to 189 s each on 16 vCPUs (AMD EPYC, Intel Xeon)."]}